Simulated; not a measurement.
{"formula": "KAgMoCl6", "space_group": "P-31c", "property": "effective masses", "method": {"name": "r²SCAN+U+rVV10 without spin–orbit coupling or phonons, as the bare bands' conductivity masses, averaged over each edge's carriers at 300 K", "program": "The DFT code and BoltzTraP2 26.3.1"}, "notes": ["A carrier's mass is the harmonic mean over directions.", "The distance to the next band is the least at one k-point, among the states within 0.1 eV of the edge.", "A density-of-states mass is that of one band with both spins which would hold as many carriers.", "The moments are held in their order, which a real crystal may have lost at 300 K. Another order, even of nearly the same energy, can halve or double a heavy mass.", "These masses can depend strongly on the U, and with the same U two codes differed by a quarter in one of our tests. Real carriers in such a crystal may hop as small polarons, which are left out.", "Coordinates of k are in the reciprocal axes of the conventional cell.", "The remaining notes are on the crystal's structure and ground state.", "r²SCAN+U+rVV10 can choose the wrong magnetic order, or give one to a crystal that really has none."], "caution": "Some of these results are doubtful; see the notes after them.", "structure": {"cell": {"a": 6.755, "c": 12.672}, "sites": [["K", "2b", 0, 0, 0], ["Ag", "2c", "1/3", "2/3", 0.25], ["Mo", "2d", "2/3", "1/3", 0.25], ["Cl", "12i", 0.0357, 0.3844, 0.64]], "relaxed_in": "r²SCAN+U+rVV10 (U = 2.7 eV on Mo)", "starting_structure": "a calculated one from the Alexandria database"}, "values": {"electron_mass_mₑ": 1.3, "electron_masses_by_direction_mₑ": {"in the ab plane": 1.0, "along c": 3.0}, "electron_density_of_states_mass_mₑ": 0.79, "effective_density_of_conduction_states_at_300_K_per_cm3": 1.8e+19, "conduction_bottom_at": "Γ", "distance_to_the_next_conduction_band_of_its_spin_eV": 0.0, "distance_to_the_conduction_bottom_of_the_other_spin_eV": 1.71, "hole_mass_mₑ": 4.9, "hole_masses_by_direction_mₑ": {"in the ab plane": 3.8, "along c": 11}, "hole_density_of_states_mass_mₑ": 3.8, "effective_density_of_valence_states_at_300_K_per_cm3": 1.8e+20, "valence_top_at": "near k = (0.66, −0.33, 0.16)", "distance_to_the_next_valence_band_of_its_spin_eV": 0.0, "distance_to_the_valence_top_of_the_other_spin_eV": 0.2}, "ground_state": {"method": "r²SCAN+U+rVV10", "program": "dft", "energy_above_hull_meV_per_atom": 62, "magnetic_order": "ferromagnetic", "kind_of_order_is_decided_in_this_method": false}, "notes_on_the_results": {"notes": ["The gap of these bands, 0.21 eV, is well under HSE06's, 1.12, so their edges may be other states than the real ones, or have other shapes.", "The remaining notes are on the crystal's structure and ground state.", "The magnetic order is undecided, since the lowest states are too close to rank with confidence.", "The gap depends on the order: in r²SCAN+U+rVV10 and on the same k-points, another state, with opposed spins and no net moment, has a gap that is 0.06 eV wider.", "The gap in r²SCAN+U+rVV10 may be too narrow, but a U on Mo or W can also open a gap in a crystal that is really a metal."], "on_the_method": {"known_error": "We have no test on magnets or on bands as narrow as its holes', whose masses depend strongly on the functional and the U, and whose real carriers often hop as small polarons."}}, "run_times": {"this_property": ["r²SCAN+U+rVV10 single point with band energies, 6 runs (18 atoms, 96 k-points, spin-polarised): from 21 s (bands at 1 k-point) to 94 s (bands at 320 k-points) on 16 vCPUs (Intel Xeon), summing to 4.8 min.", "BoltzTraP2, band interpolation and Boltzmann transport (18 atoms, 10 bands, 76 irreducible k-points): 6 s on 4 vCPUs (Intel Xeon).", "Together these used 76 vCPU-minutes."]}}